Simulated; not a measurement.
{"material": "amorphous SiO₂/largely crystalline HfO₂ with an oxide layer of 75% Pr and 25% P", "family": "dipole layers between amorphous silica and largely crystalline hafnia", "design": {"dopant": "Pr", "codopant": "P", "share": 25}, "added_cations_1e14_per_cm2": {"P": 1.81, "Pr": 5.44}, "method": "Learned potentials made this structure. NEP89 quenched the two films, and PET-MAD relaxed them, and then, with every mass set to 25 u, melted the middle of the stack at 5000 K, held it at 3200 K for 4.5 ps, cooled it to 1400 K in 9 ps and then to 100 K, and relaxed it. r²SCAN in our DFT code at 500 eV (PAW, Γ point, dipole correction) then relaxed it for up to 12 steps, towards 0.12 eV/Å. Atoms tagged 0 stayed where the potentials put them, and those tagged 2 moved as one body. The undoped stacks' and crystalline oxides' values were calculated beforehand in our DFT code, with the same PAW files. A threshold shift is the vacuum step of a blank, which is the same stack with a layer of HfO₂, less this stack's. The learned potential is poor for open 4f shells, so it melted La in place of Pr, and only the DFT relaxation tells the two apart. There Pr is trivalent, with its 4f electrons held in the core, so their levels are left out of the gap. In trials with P alone, no chain of bonds joined the silica to the hafnia in 3 of 16 cells. The shift of such a cell is that of two separate faces with the oxide between them, and not of a bonded gate stack.", "check_against_measurements": "This method missed its check: for six elements, differences between mean shifts were 0.32 V off, where 0.25 was allowed and predicting no change gives 0.44. That supports a large change's direction, and not its size. The other quantities are unchecked. No measured shift was compared for P. No measured shift was compared for Pr.", "limits": "There is no silicon channel, gate metal or fixed charge, and the layer was put at the interface by hand. The potentials have no explicit long-range electrostatics. PET-MAD's energies favour large dipoles more than r²SCAN's do, so it probably exaggerates differences between layers. The slab's free faces can set its gap. The melt's height is fixed by an assumed volume for each oxide, which the added thickness mostly repeats.", "note": "This is one small glass. Its step scatters from glass to glass by 0.6 to 1.2 V, depending on the layer, so only the mean of many is a prediction. A state's shares are as our DFT code divides it among the atoms, and another division would give other shares.", "caution": "Some of these results are doubtful; see the notes after them.", "zero_of_the_shifts": "The blank only adds HfO₂ to HfO₂, which should shift nothing, yet its vacuum step lies 0.26 ± 0.05 V from that of the stack with no layer, for an unknown cause. So the zero of these shifts is unsure by about that much, and those from the blank were mostly more negative than the measured ones.", "threshold_shift_of_all_cells_V": {"mean": -0.484, "standard_error": 0.085, "cells": 127, "mean_from_the_stack_with_no_layer": -0.223}, "r2SCAN": {"vacuum_step_hafnia_less_silica_eV": -0.984, "slab_gap_eV": 4.388, "highest_filled_state_shares": {"O": 0.96, "Si": 0.02, "Hf": 0.01, "Pr": 0.02, "P": 0.0}, "lowest_empty_state_shares": {"O": 0.42, "Si": 0.0, "Hf": 0.58, "Pr": 0.0, "P": 0.0}, "threshold_shift_V": -0.509, "largest_force_left_eV_per_angstrom": 0.686, "dopants": {"P": {"effective_coordination_number": 3.86, "oxygen_bond_angstrom": 1.536, "share_of_its_oxygens_on_Si": 0.14, "share_of_its_oxygens_on_Hf": 0.43}, "Pr": {"effective_coordination_number": 5.82, "oxygen_bond_angstrom": 2.46, "share_of_its_oxygens_on_Si": 0.39, "share_of_its_oxygens_on_Hf": 0.65}}, "Si_O_Si_bridges": 41, "oxygens_on_one_Si": 14, "O_O_bonds": 0}, "HSE06_on_that_structure": {"vacuum_step_hafnia_less_silica_eV": -1.078, "slab_gap_eV": 5.431}, "structure_from_the_learned_potentials": {"cell_angstrom": [10.5, 10.5, 30.0], "elements": "O Si Si O O Si Si O O Si O O Si O O O O O Si O O O O O O O O O Si O O Si O O O Si Si O O O Si O O O Si O O Si O O Si Si Si O Si O O O O Si O O Si Si Si O Si Si O O O O Hf Hf O Hf Hf O O O Hf Hf O O O O O O O O O O Hf O O O Hf Hf Hf O O O O O O Hf O Hf O O O O O O O O O Hf Hf Hf O O O Hf O O O Hf O O Hf Hf Hf O O Hf O O Hf O O Hf O Hf O O O O Pr O Pr Pr P O O O O O Pr Pr Pr O P O O O", "tags": "1000101111101001001100001010101011101111000010000101110001101010001001101211121122121222121222211212211122211212112222212111111212112122221111221111111111111111111111", "positions_angstrom": [[10.142, 0.015, 10.206], [2.773, 7.508, 6.291], [5.548, 6.995, 7.095], [3.584, 1.217, 8.036], [3.575, 7.224, 16.109], [3.217, 6.475, 8.801], [0.192, 4.665, 10.617], [3.205, 3.523, 11.898], [2.354, 9.039, 12.175], [3.888, 8.509, 15.092], [7.55, 2.601, 9.464], [2.497, 7.604, 7.89], [9.625, 6.193, 14.845], [8.548, 8.969, 6.133], [0.393, 4.509, 6.869], [9.798, 6.823, 16.321], [6.854, 7.806, 7.607], [10.115, 5.268, 9.232], [3.777, 0.799, 9.573], [5.674, 3.957, 10.885], [9.142, 8.653, 8.703], [6.147, 5.694, 6.333], [2.276, 0.732, 5.903], [8.913, 0.657, 7.67], [1.196, 3.445, 10.144], [10.33, 0.14, 5.525], [4.764, 5.302, 12.995], [8.212, 4.478, 7.576], [9.171, 8.871, 13.614], [4.796, 1.503, 5.753], [9.6, 3.855, 11.561], [2.027, 4.667, 6.823], [3.144, 7.089, 10.352], [8.592, 9.231, 12.097], [2.596, 1.295, 10.571], [0.05, 9.358, 9.123], [5.959, 3.041, 9.566], [10.042, 3.551, 16.69], [4.305, 7.755, 13.747], [7.984, 8.891, 14.708], [6.69, 4.342, 7.034], [7.545, 0.778, 5.409], [4.416, 7.71, 6.138], [2.776, 3.269, 6.413], [8.786, 10.496, 11.117], [5.593, 3.934, 8.176], [2.401, 5.958, 5.855], [9.656, 5.201, 7.685], [9.346, 6.672, 7.074], [8.845, 1.354, 11.997], [8.824, 0.057, 6.138], [2.028, 2.623, 11.229], [2.579, 8.666, 10.617], [1.104, 8.491, 9.953], [1.202, 10.078, 6.231], [2.55, 5.073, 8.311], [4.798, 6.534, 8.455], [1.002, 5.687, 11.512], [5.081, 1.7, 9.964], [6.364, 1.635, 6.166], [3.646, 9.69, 9.837], [6.475, 1.238, 7.749], [9.795, 2.544, 12.49], [3.366, 1.736, 6.52], [7.773, 1.135, 8.732], [0.888, 9.844, 7.821], [4.775, 3.909, 12.24], [8.456, 7.984, 7.399], [6.737, 3.186, 5.921], [8.183, 5.385, 14.843], [7.623, 0.1, 9.975], [1.851, 8.677, 5.637], [4.911, 3.174, 20.528], [4.608, 2.197, 24.165], [8.224, 6.201, 19.727], [8.091, 3.923, 20.359], [0.965, 9.415, 20.274], [2.857, 1.049, 24.589], [6.456, 6.976, 17.264], [9.577, 10.044, 20.934], [2.855, 10.114, 23.062], [6.36, 10.113, 23.06], [1.866, 6.353, 18.212], [4.608, 3.45, 22.583], [7.658, 1.153, 17.844], [6.36, 8.74, 24.53], [9.858, 8.739, 24.541], [8.119, 8.702, 22.578], [1.667, 9.236, 18.372], [2.856, 6.301, 24.59], [6.348, 10.16, 20.899], [4.608, 0.725, 22.774], [9.855, 4.859, 23.066], [8.107, 5.978, 22.77], [6.359, 1.048, 24.588], [1.136, 0.972, 19.776], [8.409, 8.097, 20.502], [4.607, 7.448, 24.162], [0.69, 3.335, 15.168], [1.1, 8.702, 22.578], [8.11, 3.452, 22.581], [9.286, 2.208, 20.122], [8.028, 9.271, 18.964], [6.699, 2.274, 20.333], [1.107, 0.729, 22.773], [2.854, 4.861, 23.068], [4.606, 5.975, 22.775], [3.112, 7.916, 17.905], [6.331, 4.77, 20.978], [6.359, 3.49, 24.536], [1.534, 1.496, 15.144], [8.11, 0.728, 22.77], [10.436, 9.894, 13.814], [10.35, 7.725, 19.992], [1.106, 3.45, 22.586], [2.853, 8.741, 24.53], [6.358, 6.3, 24.589], [8.11, 2.195, 24.163], [6.358, 4.862, 23.065], [6.245, 6.063, 18.988], [4.609, 8.7, 22.578], [3.045, 3.606, 17.161], [2.896, 9.583, 20.95], [7.916, 0.695, 19.786], [1.192, 3.805, 18.972], [4.134, 6.907, 19.317], [2.998, 4.444, 20.897], [8.109, 7.448, 24.161], [4.925, 4.42, 18.884], [9.853, 3.487, 24.54], [0.684, 2.808, 20.54], [1.797, 0.032, 13.774], [1.104, 7.448, 24.162], [4.363, 9.499, 18.538], [9.854, 6.296, 24.59], [9.858, 10.11, 23.063], [9.857, 1.044, 24.591], [1.105, 5.976, 22.774], [4.822, 8.905, 20.407], [4.018, 0.669, 13.652], [3.728, 1.961, 19.607], [2.938, 4.871, 18.96], [2.857, 3.49, 24.541], [1.107, 2.195, 24.168], [9.729, 7.33, 13.644], [9.588, 2.78, 14.07], [7.688, 4.256, 18.381], [0.452, 5.267, 14.482], [7.805, 3.078, 16.399], [2.474, 9.308, 15.134], [2.69, 0.948, 18.0], [10.079, 5.785, 18.272], [5.04, 1.581, 14.287], [6.354, 1.181, 14.895], [0.959, 2.104, 12.406], [4.24, 2.208, 15.579], [5.348, 2.76, 13.298], [5.137, 4.489, 15.881], [7.094, 9.526, 16.727], [6.123, 6.493, 14.871], [2.455, 6.277, 13.073], [5.092, 9.292, 15.775], [3.825, 3.733, 15.843], [2.796, 4.155, 14.792], [9.943, 4.523, 20.951], [6.331, 7.568, 20.407]]}, "structure_after_r2SCAN": {"cell_angstrom": [10.5, 10.5, 30.0], "elements": "O Si Si O O Si Si O O Si O O Si O O O O O Si O O O O O O O O O Si O O Si O O O Si Si O O O Si O O O Si O O Si O O Si Si Si O Si O O O O Si O O Si Si Si O Si Si O O O O Hf Hf O Hf Hf O O O Hf Hf O O O O O O O O O O Hf O O O Hf Hf Hf O O O O O O Hf O Hf O O O O O O O O O Hf Hf Hf O O O Hf O O O Hf O O Hf Hf Hf O O Hf O O Hf O O Hf O Hf O O O O Pr O Pr Pr P O O O O O Pr Pr Pr O P O O O", "tags": "1000101111101001001100001010101011101111000010000101110001101010001001101211121122121222121222211212211122211212112222212111111212112122221111221111111111111111111111", "positions_angstrom": [[10.163, 0.038, 10.177], [2.773, 7.508, 6.291], [5.548, 6.995, 7.095], [3.584, 1.217, 8.036], [3.909, 7.048, 15.478], [3.217, 6.475, 8.801], [0.238, 4.668, 10.587], [3.257, 3.563, 11.748], [2.327, 9.134, 12.053], [3.983, 8.471, 14.622], [7.583, 2.604, 9.435], [2.497, 7.604, 7.89], [9.853, 6.176, 14.58], [8.548, 8.969, 6.133], [0.393, 4.509, 6.869], [10.05, 6.846, 16.012], [6.854, 7.806, 7.607], [10.115, 5.268, 9.232], [3.801, 0.793, 9.561], [5.752, 3.999, 10.792], [9.142, 8.653, 8.703], [6.147, 5.694, 6.333], [2.276, 0.732, 5.903], [8.913, 0.657, 7.67], [1.16, 3.392, 10.079], [10.33, 0.14, 5.525], [4.866, 5.295, 12.853], [8.212, 4.478, 7.576], [9.222, 8.819, 13.493], [4.796, 1.503, 5.753], [9.623, 3.919, 11.564], [2.027, 4.667, 6.823], [3.166, 7.112, 10.337], [8.623, 9.233, 12.007], [2.616, 1.28, 10.552], [0.05, 9.358, 9.123], [5.988, 3.026, 9.527], [10.444, 3.667, 16.48], [4.637, 7.961, 13.272], [7.999, 8.706, 14.535], [6.69, 4.342, 7.034], [7.545, 0.778, 5.409], [4.416, 7.71, 6.138], [2.776, 3.269, 6.413], [8.807, 10.524, 11.088], [5.593, 3.934, 8.176], [2.401, 5.958, 5.855], [9.656, 5.201, 7.685], [9.346, 6.672, 7.074], [8.885, 1.393, 11.949], [8.824, 0.057, 6.138], [2.063, 2.637, 11.155], [2.587, 8.684, 10.544], [1.1, 8.46, 9.915], [1.202, 10.078, 6.231], [2.55, 5.073, 8.311], [4.798, 6.534, 8.455], [1.146, 5.656, 11.404], [5.109, 1.693, 9.953], [6.364, 1.635, 6.166], [3.675, 9.68, 9.769], [6.475, 1.238, 7.749], [9.834, 2.583, 12.445], [3.366, 1.736, 6.52], [7.773, 1.135, 8.732], [0.888, 9.844, 7.821], [4.831, 3.895, 12.111], [8.456, 7.984, 7.399], [6.737, 3.186, 5.921], [8.416, 5.371, 14.559], [7.624, 0.11, 9.971], [1.851, 8.677, 5.637], [5.43, 3.344, 20.081], [5.174, 2.362, 23.693], [8.788, 6.413, 19.236], [8.621, 4.061, 19.895], [1.562, 9.565, 19.774], [3.423, 1.213, 24.117], [6.46, 7.265, 16.887], [10.132, 10.185, 20.441], [3.421, 10.279, 22.59], [6.926, 10.278, 22.588], [2.541, 6.543, 17.716], [5.174, 3.614, 22.111], [7.897, 1.285, 17.38], [6.926, 8.905, 24.058], [10.424, 8.904, 24.069], [8.685, 8.866, 22.106], [2.468, 9.291, 17.946], [3.422, 6.466, 24.118], [6.957, 10.286, 20.456], [5.174, 0.89, 22.302], [10.421, 5.024, 22.594], [8.673, 6.142, 22.298], [6.925, 1.213, 24.116], [1.61, 1.063, 19.189], [8.959, 8.306, 20.01], [5.173, 7.612, 23.69], [0.994, 3.298, 14.958], [1.666, 8.866, 22.106], [8.676, 3.616, 22.109], [9.797, 2.351, 19.574], [8.509, 9.43, 18.437], [7.196, 2.43, 19.874], [1.673, 0.893, 22.301], [3.42, 5.025, 22.596], [5.172, 6.14, 22.303], [3.92, 8.041, 17.367], [6.875, 4.946, 20.51], [6.925, 3.654, 24.064], [1.76, 1.412, 15.061], [8.676, 0.893, 22.298], [10.394, 9.925, 13.759], [10.92, 7.905, 19.476], [1.672, 3.615, 22.114], [3.419, 8.905, 24.058], [6.924, 6.464, 24.116], [8.676, 2.36, 23.691], [6.924, 5.026, 22.593], [6.772, 6.222, 18.608], [5.175, 8.865, 22.106], [3.517, 3.62, 16.886], [3.474, 9.82, 20.48], [8.395, 0.848, 19.286], [1.69, 4.017, 18.596], [4.699, 7.176, 19.022], [3.585, 4.742, 20.496], [8.675, 7.612, 23.689], [5.428, 4.618, 18.449], [10.419, 3.652, 24.068], [1.209, 2.889, 20.054], [1.803, -0.06, 13.622], [1.67, 7.613, 23.69], [5.172, 9.758, 18.145], [10.42, 6.46, 24.118], [10.424, 10.274, 22.591], [10.423, 1.209, 24.119], [1.671, 6.141, 22.302], [5.382, 9.002, 20.004], [4.002, 0.622, 13.396], [4.04, 2.288, 19.282], [3.457, 5.028, 18.559], [3.423, 3.655, 24.069], [1.673, 2.359, 23.696], [9.901, 7.33, 13.393], [9.716, 2.753, 14.046], [8.076, 4.496, 17.973], [0.683, 5.225, 14.221], [8.168, 3.272, 16.05], [2.463, 8.987, 14.687], [3.339, 0.976, 17.578], [10.722, 5.988, 17.957], [5.123, 1.434, 13.974], [6.406, 0.86, 14.461], [1.003, 2.172, 12.368], [4.512, 2.128, 15.324], [5.426, 2.654, 13.034], [5.544, 4.374, 15.479], [7.076, 9.674, 16.465], [6.316, 6.542, 14.508], [2.634, 6.22, 12.986], [4.77, 9.38, 15.699], [4.192, 3.699, 15.53], [3.096, 4.087, 14.53], [10.476, 4.648, 20.474], [6.934, 7.715, 20.033]]}, "notes_on_the_results": {"known_limit": "Where our DFT code holds a lanthanide's 4f shell in the core, it uses pslibrary's PAW files with an added f projector. That projector was set by agreement with VASP, so a repeat in VASP isn't wholly independent. "}, "run_times": ["melt and quench of 2 cells with the learned potential PET-MAD, 64 runs (166 atoms): 2,110 to 5,185 s each on 4 vCPUs (AMD EPYC, Intel Xeon).", "r²SCAN relaxation in our DFT code, 127 runs (166 atoms): 153 to 1,042 s each on 16 vCPUs (AMD EPYC, Intel Xeon).", "HSE06 single point in our DFT code, 4 runs (166 atoms): 473 to 722 s each on 16 vCPUs (AMD EPYC)."]}